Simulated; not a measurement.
{"formula": "W5RhIr4", "space_group": "P4/mmm", "property": "optical response and colour of a metal", "method": {"name": "r²SCAN", "program": "dft", "known_error": "In our tests on 21 metals, its reflectance near 633 nm missed the measured one by 4 percentage points in the median, but by 19 to 28 in copper, TiN and AuAl₂, and in an earlier test by 38 in VN."}, "notes": ["The spectrum is that of independent particles, without local fields or spin–orbit coupling. The free electrons' damping isn't calculated, but taken as 0.1 eV. The transitions between bands are smeared by 0.1 eV, and their lifetimes, which would smooth peaks and dips, are left out.", "A reflectance is a flat surface's at normal incidence, and the colour is that of its mirror reflection in daylight. They and ε are means over polarisations. The film is free-standing and has that mean ε, and the sunlight is AM1.5G. The sphere is far smaller than the wavelength, and a value for a range is a mean over photon energy.", "The lowest plasmon is taken as the first energy at which ε₁ rises through zero with an ε₂ under 2, or under 5 if that zero is sharp. The strongest peak of energy loss can lie far higher. Over 8 eV ε₁ often grazes zero, so the plasmon can be many eV wide, and another zero could have counted. Its energy hasn't been tested against measurement."], "values": {"unscreened_plasma_energy_of_free_electrons_eV": 7.0, "least_unscreened_plasma_energy_over_polarisations_eV": 5.94, "polarisation_of_plasmon_and_onset": "across c", "lowest_plasmon_eV": 9.46, "interband_onset_eV": null, "reflectance_percent": {"450 nm": 59, "550 nm": 58, "633 nm": 59, "650 nm": 59}, "permittivity_at_633_nm": {"ε1": 5.1, "ε2": 33}, "interband_ε2": {"0.5 eV": 14, "0.75 eV": 14, "1 eV": 24, "1.25 eV": 26, "1.5 eV": 30, "2 eV": 31, "3 eV": 24, "5 eV": 15}, "colour_CIELAB": {"L*": 81, "a*": -1, "b*": -1, "C*": 1}, "sunlight_absorbed_by_an_opaque_piece_percent": 37, "daylight_through_a_10_nm_film_percent": 13, "width_of_hyperbolic_range_eV": 0.0, "absorption_of_a_small_sphere_in_water_um2_per_um3": {"400 to 700 nm": 8.6, "700 to 1350 nm": 4.4}, "mean_interband_ε2_from_800_to_2500_nm": 22}, "structure": {"cell": {"a": 2.757, "c": 19.524}, "sites": [["W", "1a", 0, 0, 0], ["W", "2g", 0, 0, 0.2003], ["W", "2g", 0, 0, 0.4004], ["Rh", "1d", 0.5, 0.5, 0.5], ["Ir", "2h", 0.5, 0.5, 0.1002], ["Ir", "2h", 0.5, 0.5, 0.3006]], "relaxed_in": "r²SCAN", "starting_structure": "a calculated one from the Alexandria database"}, "ground_state": {"method": "r²SCAN", "program": "dft", "energy_above_hull_meV_per_atom": 14, "magnetic_order": "none"}, "notes_on_the_results": {"notes": ["The free electrons' plasma energy is 7.00 eV (7.5 across c and 5.9 along c). The plasmon is given for light polarised across c, where the crystal conducts best. That polarisation's ε₁ first rises through zero at 1.28 eV, but with an ε₂ of 32 that is too damped to count as a plasmon. The lowest zero that is sharp, or has little loss, is the plasmon at 9.46 eV.", "Up to 8 eV, the mean ε₂ of the transitions between bands has a local peak of 34 at 2.4 eV. For light polarised across c, the ε₂ of the transitions between bands is already over 1 at 0.3 eV, the lowest energy that is looked at, so no onset is given. A clear window, in which it stays under 1 just above the plasmon, is looked for only where the plasmon lies under 5 eV.", "At 633 nm, depending on the polarisation, it reflects 62% across c and 54% along c, a contrast of 8 points.", "The absorption of a small sphere of it in water has no strong, clear peak between 0.5 and 5 eV, but rises to 37 μm² per μm³ by 5 eV. The sphere's plasmon needs ε₁ near −3.5 and a small ε₂.", "From 2.47 eV to 3.85 eV, ε₁ is negative for one polarisation and positive for another, and that is the widest of several such stretches. But to count as hyperbolic it has to be larger in size than ε₂ in both, and no such range is 0.05 eV wide. Within that stretch it comes nearest at 2.81 eV, where ε is −4.0 + 26i across c and 3.5 + 22i along c."]}, "run_times": {"this_property": ["r²SCAN single point with independent-particle optics (10 atoms, 484 k-points, 242-point k-mesh for the optics, 177 bands, k·p interpolation between the k-points): 2.2 min on 4 vCPUs (Intel Xeon)."]}}